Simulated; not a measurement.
{"formula": "Pb2Ti4O9F2", "space_group": "C2/m", "property": "lattice thermal conductivity", "of": {"temperature_K": 300}, "method": {"name": "the phonons' Boltzmann equation with three-phonon, four-phonon and isotope scattering, and wave-like tunnelling between branches, on forces from r²SCAN", "program": "The DFT code, phono3py 4.13 and FourPhonon 1.3, with our own scripts for the force constants", "known_error": "In our test of r²SCAN near 300 K on 7 crystals with such strongly damped phonons, it was typically a factor of 1.4 from the measured value, and mostly too low."}, "notes": ["The crystal is taken as perfectly ordered, and any mixing of its elements on one kind of site, as in a solid solution, would usually lower the conductivity, and greatly if their masses differ widely.", "The conductivity is a mean over directions, for the perfect lattice as it is at 0 K, whether or not that survives to this temperature.", "The force constants were fitted to the forces in 82 randomly displaced supercells, with Born charges found by perturbation theory with r²SCAN.", "The strongest bonds set the cubic forces' share, which says little of a loosely held atom.", "The carriers' medians are weighted by the heat that each mode carries, and that of the free path needn't be the product of the other two. These medians follow whichever modes still carry the heat, so more scattering can raise them.", "Branches are counted from the lowest at each wavevector.", "The phonons' mesh has 450 wavevectors, and a listed mode's share of the heat is that of all its equivalent wavevectors together. The modes nearest Γ also stand for the longer waves that the mesh misses, so their shares, and those of the lowest frequencies, depend on the mesh.", "Tunnelling between branches is in the conductivity, and is left out of the shares of the heat and of the medians.", "Wavevectors q are in the reciprocal axes of the conventional cell.", "The vibrations are calculated without spin–orbit coupling, which can shift them with such heavy atoms.", "The remaining notes are on the crystal's structure and ground state.", "The gap in r²SCAN is typically 20 to 30% too narrow, by our tests."], "caution": "Some of these results are doubtful; see the notes after them.", "values": {"conductivity_W_per_m_K": 2.0, "conductivity_by_axis_W_per_m_K": {"a": 1.6, "b": 2.9, "c": 1.6}, "principal_conductivities_W_per_m_K": [1.6, 1.6, 2.9], "isotopically_pure_conductivity_W_per_m_K": 2.0, "conductivity_in_100_nm_grains_W_per_m_K": 1.9, "conductivity_by_axis_within_one_100_nm_grain_W_per_m_K": {"a": 1.5, "b": 2.7, "c": 1.6}, "frequency_below_which_heat_is_carried_in_100_nm_grains_cm-1": {"50%": 163, "90%": 438}, "percent_of_heat_by_the_lowest_three_branches_in_100_nm_grains": 23, "lattice_thermal_diffusivity_mm2_per_s": 0.77, "isochoric_heat_capacity_MJ_per_m3_K": 2.64, "heat_carriers": {"median_free_path_nm": 1.4, "median_speed_km_per_s": 2.1, "median_lifetime_ps": 0.7, "percent_of_heat_capacity_that_carries_half_the_heat": 9.0}, "frequency_below_which_heat_is_carried_cm-1": {"50%": 142, "90%": 421}, "percent_of_heat_by_frequency_cm-1": {"0 to 100": 40, "100 to 200": 21, "200 to 300": 13, "300 to 400": 15, "400 to 500": 5, "500 to 600": 2, "over 600": 4}, "percent_of_heat_by_branch": {"1": 11, "2": 11, "3": 6, "4": 2, "5": 3, "6": 3, "7 to 51": 63}, "modes_that_carry_the_most_heat": [{"branch": 1, "at": "q = (0, 1/15, 0)", "equivalent_wavevectors": 2, "frequency_cm-1": 17, "speed_km_per_s": 2.8, "lifetime_ps": 42, "percent_of_heat": 3.1}, {"branch": 2, "at": "q = (1/3, 0, −1/5)", "equivalent_wavevectors": 2, "frequency_cm-1": 22, "speed_km_per_s": 2.7, "lifetime_ps": 29, "percent_of_heat": 2.8}, {"branch": 3, "at": "q = (0, 1/15, 0)", "equivalent_wavevectors": 2, "frequency_cm-1": 35, "speed_km_per_s": 4.5, "lifetime_ps": 11, "percent_of_heat": 2.1}, {"branch": 1, "at": "q = (0, 0, 1/5)", "equivalent_wavevectors": 2, "frequency_cm-1": 25, "speed_km_per_s": 2.7, "lifetime_ps": 16, "percent_of_heat": 1.9}, {"branch": 2, "at": "q = (0, 1/15, 0)", "equivalent_wavevectors": 2, "frequency_cm-1": 21, "speed_km_per_s": 3.2, "lifetime_ps": 18, "percent_of_heat": 1.8}, {"branch": 2, "at": "q = (0, 1/15, 1/5)", "equivalent_wavevectors": 4, "frequency_cm-1": 29, "speed_km_per_s": 2.1, "lifetime_ps": 12, "percent_of_heat": 1.4}, {"branch": 2, "at": "q = (1/3, 1/15, −1/5)", "equivalent_wavevectors": 4, "frequency_cm-1": 29, "speed_km_per_s": 2.3, "lifetime_ps": 11, "percent_of_heat": 1.4}, {"branch": 3, "at": "q = (1/3, 0, −1/5)", "equivalent_wavevectors": 2, "frequency_cm-1": 37, "speed_km_per_s": 3.6, "lifetime_ps": 5.5, "percent_of_heat": 1.0}], "heat_capacity_weighted_anharmonic_linewidth_percent_of_frequency": 5.4, "cubic_forces_at_classical_thermal_displacements_percent_of_harmonic": 15, "four_phonon_percent_of_heat_carrying_phonons_scattering": 15, "tunnelling_percent_of_conductivity": 40}, "structure": {"cell": {"a": 14.771, "b": 3.819, "c": 10.272, "beta": 133.09}, "sites": [["Pb", "4i", 0.4166, 0, 0.1605], ["Ti", "4i", 0.1214, 0, 0.5469], ["Ti", "4i", 0.16, 0, 0.2255], ["O", "2a", 0, 0, 0], ["O", "4i", 0.0617, 0, 0.6632], ["O", "4i", 0.1202, 0, 0.3527], ["O", "4i", 0.3021, 0, 0.758], ["O", "4i", 0.3517, 0, 0.4293], ["F", "4i", 0.2147, 0, 0.064]], "relaxed_in": "r²SCAN", "starting_structure": "a calculated one from the Materials Project"}, "ground_state": {"method": "r²SCAN", "program": "dft", "energy_above_hull_meV_per_atom": 0, "magnetic_order": "none"}, "notes_on_the_results": {"notes": ["The direction of the lowest principal value lies 21° from the normal to b and c.", "The conductivity would be 12% higher without four-phonon scattering, and 1% lower in the relaxation-time approximation.", "Our own correction for the longest sound waves, which phono3py's mesh samples poorly, gives 4% of the conductivity.", "The grains' walls are taken to scatter every phonon. The conductivity in grains includes 0.82 W/(m K) of tunnelling, which was calculated again with the walls' scattering added to the modes' widths. The values by axis within one grain include tunnelling.", "Tunnelling isn't calculated again for the mean values without four-phonon scattering and with one isotope of each element, but is held at 0.82 W/(m K).", "By the fitted force constants, the lowest optical mode at Γ is 41 cm⁻¹, moving the atoms mostly along b, with 99% of its kinetic energy on Pb; and the lowest mode of the waves that double the cell, at q = (0, 0, 1/2), is 29 cm⁻¹, moving the atoms mostly along b, with 98% of its kinetic energy on Pb. Under 40 cm⁻¹ the fit can be off by tens of cm⁻¹, and can hide a weak instability. A mode can be low because its atoms are heavy, so these shares needn't show which atom is held most loosely.", "At 300 K its phonons are strongly damped. Heat then also shifts their frequencies, which is left out, and can change the value by a third or more.", "A separate calculation of its harmonic spectrum, by frozen waves, found no imaginary mode at its own wavevectors."]}, "run_times": {"this_property": ["Drawing of randomly displaced supercells: 3 s on 4 vCPUs (AMD EPYC).", "r²SCAN single point, 38 runs: from 16 s (68 atoms, 4 k-points) to 32 s (51 atoms, 2×2×2 k-mesh) on 4 vCPUs (AMD EPYC), summing to 15 min.", "r²SCAN single point, 48 runs: from 10 s (51 atoms, 12 k-points) to 26 s (85 atoms, 2×2×2 k-mesh) on 16 vCPUs (AMD EPYC), summing to 12 min.", "r²SCAN DFPT permittivity and Born charges with their ground state (17 atoms, 48 k-points, further k-points of its own for the field's response): 19 s on 16 vCPUs (AMD EPYC).", "phono3py and FourPhonon, phonon Boltzmann transport with three-phonon scattering and randomly sampled four-phonon processes, after a fit of force constants to given forces (17 atoms, 450 three-phonon q-points): 4.7 min on 16 vCPUs (AMD EPYC).", "Together these used 5.6 vCPU-hours."]}}